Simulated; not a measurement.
{"formula": "Mg5MnSb4", "space_group": "P3m1", "property": "relaxed structure and formation energy", "method": {"name": "r²SCAN+rVV10", "program": "dft"}, "notes": ["A learned potential took the relaxation's first steps, and DFT finished it. No distortion of lower symmetry was looked for, except any that an order of spins or orbitals brings, so the crystal may be unstable against one.", "The values with spin–orbit coupling rest on a further run, with no atom moved and the spins started along c. All the others leave it out.", "The hull is built from a list of measured and predicted phases of these elements, in the same method. Most of those were relaxed by a learned potential and then loosely by DFT, which in a few left the potential's cell as it was.", "In our tests the cohesive energies of 22 transition metals missed by 0.4 eV per atom on average, and a compound carries its elements' errors in proportion.", "A label such as Mg1 counts that element's sites, in the structure's order.", "Our list of phases has no other structure of this formula, so none was compared.", "The relaxed crystal is itself among the listed phases, one from the Materials Project.", "A non-collinear magnetic order, of which none was calculated, may be lower.", "Its gap is called direct or indirect in the zone of the magnetic cell, which is twice as large as the crystal's primitive cell and folds its bands.", "Without a U, the gap in r²SCAN+rVV10 of a compound with moments on an open d shell can be several times too narrow.", "With spin–orbit coupling a gap in r²SCAN+rVV10 is usually too narrow, so it needn't be nearer the real one than the gap without.", "r²SCAN+rVV10 can choose the wrong magnetic order, or give one to a crystal that really has none."], "caution": "Some of these results are doubtful; see the notes after them.", "structure": {"cell": {"a": 4.518, "c": 14.376}, "sites": [["Mg", "1a", 0, 0, 0], ["Mg", "1a", 0, 0, 0.4973], ["Mg", "1b", "1/3", "2/3", 0.1856], ["Mg", "1b", "1/3", "2/3", 0.6814], ["Mg", "1c", "2/3", "1/3", 0.8667], ["Mn", "1c", "2/3", "1/3", 0.3681], ["Sb", "1a", 0, 0, 0.2998], ["Sb", "1a", 0, 0, 0.796], ["Sb", "1c", "2/3", "1/3", 0.0708], ["Sb", "1c", "2/3", "1/3", 0.5664]], "relaxed_in": "r²SCAN+rVV10", "before_relaxation": {"source": "a calculated one from the Alexandria database", "space_group": "P3m1", "cell": {"a": 4.555, "c": 14.507}, "sites": [["Mg", "1a", 0, 0, 0], ["Mg", "1a", 0, 0, 0.4965], ["Mg", "1b", "1/3", "2/3", 0.186], ["Mg", "1b", "1/3", "2/3", 0.6828], ["Mg", "1c", "2/3", "1/3", 0.8687], ["Mn", "1c", "2/3", "1/3", 0.3715], ["Sb", "1a", 0, 0, 0.2998], ["Sb", "1a", 0, 0, 0.7958], ["Sb", "1c", "2/3", "1/3", 0.0735], ["Sb", "1c", "2/3", "1/3", 0.5679]]}}, "values": {"formation_energy_eV_per_atom": -0.417, "energy_above_hull_meV_per_atom": 27, "cohesive_energy_eV_per_atom": 2.79, "band_gap_eV": 0.66, "gap_is_direct": false, "least_direct_gap_eV": 0.82, "density_g_per_cm3": 4.33, "volume_Å3_per_atom": 25.42, "magnetic_order": "antiferromagnetic", "kind_of_order_is_decided_in_this_method": true, "net_moment_μB_per_formula_unit": 0.0, "formation_energy_with_spin_orbit_eV_per_atom": -0.416, "band_gap_with_spin_orbit_eV": 0.55, "dimensions_of_bonding": 3, "is_polar": true, "nearest_neighbours_Å": {"Mg–Sb": 2.79, "Mn–Sb": 2.79}, "neighbours": {"Mg1 and Mg5": "4 Sb at 2.80 to 2.93 Å and 3 Mg at 3.24 Å", "Mg2": "4 Sb (3 at 2.79 and 1 at 2.84 Å) and 3 Mn at 3.20 Å", "Mg3 and Mg4": "6 Sb at 3.08 to 3.09 Å [octahedron, angles 86 to 94°]", "Mn": "4 Sb (3 at 2.79 and 1 at 2.85 Å) and 3 Mg at 3.20 Å", "Sb1": "3 Mn at 2.79 Å and 4 Mg (1 at 2.84 and 3 at 3.08 Å)", "Sb2 and Sb3": "7 Mg at 2.80 to 3.09 Å", "Sb4": "6 Mg (3 at 2.79 and 3 at 3.09 Å) and 1 Mn at 2.85 Å"}, "lowest_mixture_of_other_formulas": [{"formula": "Mg3Sb2", "space_group": "Ia-3", "share_of_atoms": 0.833, "formation_energy_eV_per_atom": -0.492, "structure_is_from": "the Materials Project"}, {"formula": "Mn2Sb", "space_group": "P4/nmm", "share_of_atoms": 0.1, "formation_energy_eV_per_atom": -0.176, "structure_is_from": "the Materials Project"}, {"formula": "MnSb", "space_group": "P6_3/mmc", "share_of_atoms": 0.067, "formation_energy_eV_per_atom": -0.24, "structure_is_from": "the Materials Project"}], "energy_above_that_mixture_meV_per_atom": 27}, "notes_on_the_results": {"notes": ["The formation energy is relative to hcp Mg, antiferromagnetic δ-Mn (lower in r²SCAN+rVV10 than its usual form) and rhombohedral Sb.", "The Mg₃Sb₂ in the mixture lies 7 meV per atom below its usual form, which is in space group P-3m1 (COD 1539534).", "In its magnetic order, a distortion shifts atoms by up to 0.02 Å, which is averaged out in the structure that is given."], "on_the_method": {"known_error": "On compounds with a large volume per atom in our tests, it missed measured formation enthalpies by 0.06 eV per atom and volumes by 1.7% on average. Its competing phases and elements may have used any of our builds. Put on one zero, their energies agreed within 0.13 meV per atom in nine of ten, but about one magnetic run in fifty ended in another state."}}, "run_times": {"relaxation_and_ground_state": ["The learned potential PET-OMat, first guess at the structure, which DFT may not use (10 atoms): 6 s on 4 vCPUs (Intel Xeon).", "r²SCAN+rVV10 single point, 3 runs (10 atoms, spin-polarised): from 19 s (98 k-points, light settings) to 24 s (50 k-points) on 4 vCPUs (AMD EPYC), summing to 66 s.", "r²SCAN+rVV10 single point, 7 runs (spin-polarised): from 7 s (20 atoms, 49 k-points, light settings) to 33 s (20 atoms, 80 k-points) on 16 vCPUs, summing to 1.8 min.", "r²SCAN+rVV10 relaxation, 2 runs (spin-polarised, 5 steps): 15 s (10 atoms, 98 k-points) and 28 s (20 atoms, 49 k-points) on 16 vCPUs (AMD EPYC).", "r²SCAN+rVV10 single point with band energies, 5 runs (20 atoms, spin-polarised): from 20 s (36 k-points, bands at 13 k-points) to 96 s (80 k-points, bands at 86 k-points) on 16 vCPUs (AMD EPYC), summing to 3.9 min.", "r²SCAN+rVV10+SOC single point with band energies (20 atoms, 36 k-points, bands at 13 k-points): 4.2 min on 16 vCPUs (AMD EPYC).", "r²SCAN+rVV10+SOC single point with band energies (20 atoms, 36 k-points, with a search for the band edges over many further k-points): 43 s on 16 vCPUs (AMD EPYC).", "Together these used 3.1 vCPU-hours."]}}